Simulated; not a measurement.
{"title": "V dissolved in AuAl₂", "series": ["Guests in AuAl₂, on the Al site", "Guests in AuAl₂, on the Au site", "V in intermetallic compounds, on a host atom's site"], "method": "Plane-wave PAW DFT in our DFT code, in a neutral periodic cell of the ideal crystal, of fixed size, at 0 K, with no zero-point energy or spin–orbit coupling. The learned potential PET-MAD-S 1.6 proposed starting structures, and gives none of the values. r²SCAN relaxed them with quicker settings: a 2×2×2 k-mesh, a smearing of 0.2 eV, coarser grids, larger cores for a host's late metals, and plane waves that fade out around 390 eV. r²SCAN's energies are single points at those structures, on a 6×6×6 mesh (interpolated from a coarser one) with that cutoff at 450 eV and a search for lower electronic and magnetic states, and are extrapolated from a smearing of 0.1 eV to none. PBEsol, RPBE and optB86b-vdW gave single points on the coarse mesh, with spin only where r²SCAN has moments and with those structures stretched to each one's own lattice, and take r²SCAN's correction for the mesh.", "definitions": "A solution energy is that of putting one guest atom in the crystal, and is positive where that costs energy. The guest comes from body-centred cubic V. A removed host atom goes to a reservoir at either of two limits. Each is where the host meets that pure element (face-centred cubic Au; face-centred cubic Al) or, if that comes first, where the other element's vacancies cost nothing. Each method has its own limits, which are named as in r²SCAN. These are outer bounds, which ignore antisites, the host's other compounds and any that the guest would form. A relaxation volume is by how much the defect would swell a free crystal, from the cell's pressure. The strain energy is roughly what that swelling would take off the solution energy, and hasn't been taken off. A route's highest saddle includes the making of any vacancy, and so is its activation energy in equilibrium, along its easiest direction. Routes and sites that aren't listed aren't compared, and may be lower.", "known_errors": "These solution energies haven't been checked against measurements. In compounds, activation energies were on average 51% off the measured ones, and 9 of 10 were too high. That misses our mark for the values. In tests, a final mesh 1.6 times as dense moved 9 solution energies by 0.03 eV on average (0.9% of their size, and 0.06 eV at most). Cells of twice the size moved 15 solution energies by 0.05 eV on average (1.4% of their size, and 0.19 eV at most). VASP in our DFT code's place moved 9 solution energies by 0.01 eV on average (0.3% of their size, and 0.03 eV at most).", "doubts": ["Some of these results are doubtful; see the notes after them."], "host": {"name": "AuAl₂", "structure": "fluorite", "space_group": "Fm-3m (225)", "r²SCAN lattice constants, Å": [6.012, 6.012, 6.012], "r²SCAN bulk modulus, GPa": 118, "supercell": "96 sites, at least 12.02 Å from their images", "formation energy, eV per atom": {"r²SCAN": -0.48, "PBEsol": -0.45, "RPBE": -0.42, "optB86b-vdW": -0.44}, "r²SCAN mean Bader charges, e": {"Au": -3.81, "Al": 1.9}, "r²SCAN chemical potentials, in eV from the pure elements'": {"Au-rich": {"Au": 0.0, "Al": -0.73}, "Al-rich": {"Au": -1.45, "Al": 0.0}}}, "sites": {"on the Au site": {"solution energy, eV": {"against pure Au": {"r²SCAN": 3.3, "PBEsol": 3.63, "RPBE": 3.12, "optB86b-vdW": 3.36}, "Au-rich": {"r²SCAN": 3.3, "PBEsol": 3.63, "RPBE": 3.12, "optB86b-vdW": 3.36}, "Al-rich": {"r²SCAN": 1.85, "PBEsol": 2.27, "RPBE": 1.86, "optB86b-vdW": 2.04}}, "agreement": "r²SCAN, PBEsol, RPBE and optB86b-vdW put its value against pure Au from 3.12 to 3.63 eV, a spread of 15% of r²SCAN's value.", "in r²SCAN": {"guest's nearest atoms' distances, Å": {"Al": [2.63, 2.63, 2.63, 2.63, 2.63, 2.63, 2.63, 2.63]}, "guest's Bader charge, e": -0.55, "guest's Bader volume, Å³": 20.2, "guest's moment, μB": 2.85, "relaxation volume, Å³": 5.4, "those distances in the perfect crystal, Å": {"Al": [2.6, 2.6, 2.6, 2.6, 2.6, 2.6, 2.6, 2.6]}, "guest's distance from the site, Å": 0.01, "largest move of a host atom, Å": 0.03, "strain energy of the fixed cell, eV": 0.01, "atoms around the guest (x y z from it, Å)": "Al 1.51 1.52 -1.52; Al 1.51 -1.52 -1.52; Al 1.51 1.52 1.52; Al 1.51 -1.52 1.52; Al -1.52 1.52 -1.51; Al -1.52 -1.52 -1.51; Al -1.52 1.51 1.52; Al -1.52 -1.52 1.52"}}, "on the Al site": {"solution energy, eV": {"against pure Al": {"r²SCAN": 1.36, "PBEsol": 1.69, "RPBE": 1.46, "optB86b-vdW": 1.64}, "Au-rich": {"r²SCAN": 0.64, "PBEsol": 1.01, "RPBE": 0.83, "optB86b-vdW": 0.98}, "Al-rich": {"r²SCAN": 1.36, "PBEsol": 1.69, "RPBE": 1.46, "optB86b-vdW": 1.64}}, "agreement": "r²SCAN, PBEsol, RPBE and optB86b-vdW put its value against pure Al from 1.36 to 1.69 eV, a spread of 24% of r²SCAN's value.", "in r²SCAN": {"guest's nearest atoms' distances, Å": {"Au": [2.62, 2.62, 2.62, 2.62], "Al": [3.0, 3.0, 3.0, 3.0, 3.0, 3.0]}, "guest's Bader charge, e": 1.14, "guest's Bader volume, Å³": 12.3, "guest's moment, μB": 2.29, "relaxation volume, Å³": 2.0, "those distances in the perfect crystal, Å": {"Au": [2.6, 2.6, 2.6, 2.6], "Al": [3.01, 3.01, 3.01, 3.01, 3.01, 3.01]}, "guest's distance from the site, Å": 0.0, "largest move of a host atom, Å": 0.02, "strain energy of the fixed cell, eV": 0.0, "atoms around the guest (x y z from it, Å)": "Au 1.51 -1.51 -1.51; Au -1.51 1.51 -1.51; Au -1.51 -1.51 1.51; Au 1.51 1.51 1.51; Al 0.00 0.00 -3.00; Al 0.00 -3.00 0.00; Al 3.00 0.00 0.00; Al -3.00 0.00 0.00; Al 0.00 3.00 0.00; Al 0.00 0.00 3.00"}}}, "compared": {"Au-rich": {"lowest of these sites": {"r²SCAN": "Al site", "PBEsol": "Al site", "RPBE": "Al site", "optB86b-vdW": "Al site"}, "each route's highest saddle over the guest on its lowest site, eV": {"by Al vacancies": {"r²SCAN": 2.01, "PBEsol": 2.18, "RPBE": 1.59, "optB86b-vdW": 1.94}}}, "Al-rich": {"lowest of these sites": {"r²SCAN": "Al site", "PBEsol": "Al site", "RPBE": "Al site", "optB86b-vdW": "Al site"}, "each route's highest saddle over the guest on its lowest site, eV": {"by Al vacancies": {"r²SCAN": 2.74, "PBEsol": 2.86, "RPBE": 2.22, "optB86b-vdW": 2.6}}}}, "notes_on_the_results": {"doubts": ["The route by Al vacancies has doubts, which its own record lists."]}, "run_times": ["r²SCAN relaxation of the perfect supercell, in our DFT code (96 atoms): 43 s on 16 vCPUs (AMD EPYC).", "r²SCAN single points at the full cutoff, on the fine mesh with a search for lower electronic states, and on the coarse mesh, in our DFT code, 3 runs (96 atoms): 25 to 38 s each on one H100.", "single points in PBEsol, RPBE, optB86b-vdW, in our DFT code, 3 runs (96 atoms): 11 to 32 s each on one H100.", "relaxations of a reference crystal or molecule in each functional, in our DFT code, 8 runs (1 to 3 atoms): 5 to 14 s each on 8 vCPUs (AMD EPYC, Intel Xeon).", "a search for single sites' forms with the learned potential PET-MAD-S 1.6, which only proposes structures, 2 runs (96 atoms): 53 to 57 s each on 4 vCPUs (Intel Xeon).", "r²SCAN relaxations of one site, in our DFT code, 2 runs (96 atoms): 194 to 322 s each on 8 vCPUs (AMD EPYC 9755)."]}